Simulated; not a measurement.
{"formula": "Mg3Sb2", "space_group": "P-3m1", "property": "point defect", "of": {"defect": "interstitial Sb"}, "method": {"name": "r²SCAN+rVV10 supercell at one k-point, searched from several starting structures in PBEsol, corrected for its size, and set against HSE06's band edges", "program": "VASP 6.6.1, with our DFT code for the band edges and the permittivity, and pydefect 0.10.1 for the correction", "known_error": "This sort of defect wasn't checked systematically, but donors' levels deeper than 0.1 eV were 0.4 eV from measured ones on average, and anion vacancies' 0.6 eV; formation energies were 0.5 eV off for Schottky and Frenkel pairs, nearly all in halides, and a like calculation of neutral oxygen vacancies was 0.8 eV off."}, "notes": ["Charges from −1 to −3 were calculated, in a supercell of 50 atoms whose images lie 10.7 Å apart. There, at one mean-value k-point, away from Γ, VASP relaxed ten defect structures with PBEsol, and then, with r²SCAN+rVV10, the best at each charge that the defect held. A relaxation stops, often at its first step in the second functional, once it is predicted to gain under 4 meV more in the first or 8 meV in the second, and that gain is counted. One that runs out of steps may have up to 50 meV left. The size correction (after Kumagai and Oba) uses a static permittivity of 25 to 27 by axis.", "Only its likeliest places were calculated, so a lower one may have been missed. Only the nearest neighbours are listed, so longer bonds may be left out.", "The remaining notes are on the crystal's structure and ground state.", "A real form can lie above another if it is made at high pressure or temperature. DFT can also misrank two forms, as r²SCAN puts rutile above anatase, and hcp Co above bcc.", "Without spin–orbit coupling, a narrow gap in r²SCAN+rVV10 of a compound of Sb, Te, Hg or Tl can be too wide as well as too narrow.", "With spin–orbit coupling a gap in r²SCAN+rVV10 is usually too narrow, so it needn't be nearer the real one than the gap without."], "caution": "Some of these results are doubtful; see the notes after them.", "structure": {"cell": {"a": 4.554, "c": 7.216}, "sites": [["Mg", "1a", 0, 0, 0], ["Mg", "2d", "1/3", "2/3", 0.3666], ["Sb", "2d", "1/3", "2/3", 0.7721]], "relaxed_in": "r²SCAN+rVV10", "starting_structure": "a measured one from the Crystallography Open Database"}, "values": {"host_band_gap_eV": 0.62, "stable_charges": null, "transition_levels": [{"charges": "0/-1", "above_valence_band_eV": null, "below_conduction_band_eV": null}], "formation_energy_with_fermi_level_at_valence_band_top_eV": {"0": 2.03, "-1": 2.04}, "formation_energy_with_fermi_level_in_mid_gap_eV": 1.73, "growth_for_these_energies": {"favours_the_defect": "most", "chemical_potentials_from_elements_at_0_K_eV": {"Sb": 0.0}, "in_equilibrium_with": ["elemental Sb"]}, "opposite_growth": {"chemical_potentials_from_elements_at_0_K_eV": {"Sb": -1.22}, "in_equilibrium_with": ["elemental Mg"], "adds_to_formation_energy_eV": 1.21}}, "ground_state": {"method": "r²SCAN+rVV10", "program": "our DFT code", "energy_above_hull_meV_per_atom": 7, "magnetic_order": "none"}, "notes_on_the_results": {"notes": ["Aligned by the mean electrostatic potential, HSE06's valence-band top lies 0.16 eV below r²SCAN+rVV10's, and its conduction-band bottom 0.06 eV below r²SCAN+rVV10's, whose gap is 0.52 eV with the supercell's settings. These values leave out spin–orbit coupling, which narrows the ground state's gap by 0.12 eV. Unless it is said below, a deep level stays put while those edges move, so its depth changes by that edge's shift.", "The level (0/−1) is shallow: no supercell had that charge, and a hydrogen-like model with a calculated band mass of 0.26 free-electron masses binds it by under 0.01 eV.", "At a charge of −1, it has 4 Mg at 2.70 to 2.81 Å and 1 Sb at 2.77 Å, and one Sb atom has moved 1.4 Å away from it.", "No run was made at a charge of 0, so a deeper state there isn't ruled out. No run was made at a positive charge, since the search stops where PBEsol shows no level of the defect's own for more holes, so such a state isn't ruled out.", "A separate search, for the crystal's doping limits, found this defect lower, with a formation energy at the valence-band top of 1.79 eV at a charge of +1. So which charges are stable isn't settled, nor is any level or energy that this undercuts.", "These numbers aren't settled, and are only for information. The charges that came out stable are 0 and −1. Counted from the valence-band top, the runs put the level (0/−1) at 0.01 eV.", "The remaining notes are on the crystal's structure and ground state.", "The crystal lies 7 meV per atom above another structure of this formula, one from the Materials Project in space group Ia-3."]}, "run_times": {"this_property": ["Our DFT code, r²SCAN single point, 2 runs (5 atoms): 3 s (100 k-points) and 4 s (320 k-points) on 4 vCPUs (AMD EPYC).", "Our DFT code, r²SCAN single point with band energies, 4 runs (5 atoms): from 4 s (240 k-points, bands at 12 k-points) to 7 s (240 k-points, bands at 118 k-points) on 4 vCPUs (AMD EPYC), summing to 23 s.", "Our DFT code, HSE06 single point with band energies (5 atoms, 144 k-points, bands at 2 k-points): 33 s on 16 vCPUs (AMD EPYC).", "Our DFT code, r²SCAN DFPT Γ-point phonons, permittivity and Born charges with their ground state (5 atoms, 144 k-points, 1,152-point k-mesh for the density and further k-points of its own for the field's response): 46 s on 16 vCPUs (AMD EPYC).", "pydefect, finite-size charge corrections, 11 runs: 2 to 3 s each on 4 vCPUs (AMD EPYC), summing to 28 s.", "Its runs, timed or not, include those on the perfect crystal, and any on an element, but not those behind its hull of competing phases."]}}